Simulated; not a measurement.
{"formula": "C14H14Cl2CoN4", "space_group": "P2_1", "property": "effective masses", "method": {"name": "r²SCAN+rVV10 without spin–orbit coupling or phonons, as the bare bands' conductivity masses, averaged over each edge's carriers at 300 K", "program": "The DFT code and BoltzTraP2 26.3.1"}, "notes": ["A carrier's mass is the harmonic mean over directions.", "The distance to the next band is the least at one k-point, among the states within 0.1 eV of the edge.", "A density-of-states mass is that of one band with both spins which would hold as many carriers.", "The moments are held in their order, which a real crystal may have lost at 300 K. Another order, even of nearly the same energy, can halve or double a heavy mass.", "Values are capped at 50 mₑ. A heavier mass is only rough, and the interpolation's noise can make it far too light.", "Coordinates of k are in the reciprocal axes of the conventional cell.", "The remaining notes are on the crystal's structure and ground state.", "Without a U, the gap in r²SCAN+rVV10 of a compound with moments on an open d shell can be several times too narrow.", "r²SCAN+rVV10 can choose the wrong magnetic order, or give one to a crystal that really has none."], "caution": "Some of these results are doubtful; see the notes after them.", "values": {"electron_mass_mₑ": 22, "electron_masses_by_direction_mₑ": {"along a": 8.8, "along b": "over 50", "normal to the ab plane": "over 50"}, "electron_density_of_states_mass_mₑ": 8.7, "effective_density_of_conduction_states_at_300_K_per_cm3": 6.4e+20, "conduction_bottom_at": "zone-boundary point k = (0, 0, 0.5)", "distance_to_the_next_conduction_band_of_its_spin_eV": 0.0, "distance_to_the_conduction_bottom_of_the_other_spin_eV": 1.44, "hole_mass_mₑ": "over 50", "hole_masses_by_direction_mₑ": {"along a": 49, "normal to the ab plane": "over 50", "along b": "over 50"}, "hole_density_of_states_mass_mₑ": 15, "effective_density_of_valence_states_at_300_K_per_cm3": 1.5e+21, "valence_top_at": "zone-boundary point k = (0, 0, 0.5)", "distance_to_the_next_valence_band_of_its_spin_eV": 0.0, "distance_to_the_valence_top_of_the_other_spin_eV": 0.81}, "structure": {"cell": {"a": 7.492, "b": 10.869, "c": 8.911, "beta": 96.43}, "sites": [["Co", "2a", 0.1891, -0.001, 0.2993], ["C", "2a", 0.0558, 0.281, 0.7535], ["C", "2a", 0.1438, 0.4798, 0.231], ["C", "2a", 0.1454, 0.5552, 0.964], ["C", "2a", 0.1958, 0.4912, 0.3849], ["C", "2a", 0.1999, 0.2376, 0.8518], ["C", "2a", 0.2094, 0.5614, 0.1297], ["C", "2a", 0.2484, 0.3352, 0.9471], ["C", "2a", 0.2566, 0.9608, 0.6284], ["C", "2a", 0.3112, 0.5847, 0.4392], ["C", "2a", 0.3265, 0.6548, 0.1847], ["C", "2a", 0.3559, 0.8958, 0.7439], ["C", "2a", 0.3764, 0.6676, 0.3392], ["C", "2a", 0.4626, 0.8172, 0.6705], ["C", "2a", 0.4983, 0.7708, 0.3997], ["N", "2a", 0.0172, 0.3974, 0.7875], ["N", "2a", 0.1368, 0.4293, 0.9069], ["N", "2a", 0.2975, 0.924, 0.493], ["N", "2a", 0.4253, 0.8364, 0.5213], ["H", "2a", 0.0223, 0.7353, 0.3394], ["H", "2a", 0.0093, 0.5928, 0.9423], ["H", "2a", 0.053, 0.4063, 0.1907], ["H", "2a", 0.145, 0.4264, 0.4624], ["H", "2a", 0.1584, 0.0326, 0.6335], ["H", "2a", 0.2319, 0.6093, 0.8981], ["H", "2a", 0.2613, 0.1479, 0.8562], ["H", "2a", 0.3489, 0.5937, 0.5599], ["H", "2a", 0.3522, 0.9069, 0.8638], ["H", "2a", 0.3526, 0.3447, 0.0397], ["H", "2a", 0.3764, 0.7199, 0.1067], ["H", "2a", 0.3706, 0.2359, 0.5523], ["H", "2a", 0.4373, 0.2501, 0.2882], ["H", "2a", 0.4809, 0.3371, 0.6885], ["Cl", "2a", 0.0796, 0.1785, 0.3686], ["Cl", "2a", 0.3936, 0.024, 0.137]], "relaxed_in": "r²SCAN+rVV10", "starting_structure": "a measured one from the Crystallography Open Database"}, "ground_state": {"method": "r²SCAN+rVV10", "program": "dft", "energy_above_hull_meV_per_atom": 234, "magnetic_order": "ferromagnetic", "kind_of_order_is_decided_in_this_method": false}, "notes_on_the_results": {"notes": ["Electrons, whose edge lies at the zone-boundary point k = (0, 0, 0.5): 8.80 mₑ along a, 58 along b and 160 normal to the ab plane, with a harmonic mean of 21.9. Their density-of-states mass, that of one band with both spins which would hold as many carriers as all their valleys do, is 8.67 mₑ. At the edge's own wavevector, the next band of its spin lies 0.02 eV higher. Among the states within 0.1 eV of the edge, that vertical distance falls to zero. The other spin's edge lies about 1.44 eV higher.", "Holes, whose edge lies at the zone-boundary point k = (0, 0, 0.5): 49.3 mₑ along a, 150 normal to the ab plane and 330 along b, with a harmonic mean of 100. Their density-of-states mass, that of one band with both spins which would hold as many carriers as all their valleys do, is 15.4 mₑ. Two bands of one spin meet at the edge, to within 5 meV. The other spin's edge lies about 0.81 eV lower.", "HSE06 puts the valence top at zone-boundary point k = (0.5, 0, −0.5), so the holes' masses may differ from these.", "The gap of these bands, 2.08 eV, is well under HSE06's, 4.38, but HSE06 can overstate the gaps of such compounds, so either may be the nearer.", "The remaining notes are on the crystal's structure and ground state.", "The magnetic order is undecided, since the lowest states are too close to rank with confidence. The spins lie 7.3 Å or more apart and hardly couple, so they would be paramagnetic at all but the lowest temperatures."], "on_the_method": {"known_error": "We have no test on magnets or on bands as narrow as its electrons' and holes', whose masses depend strongly on the functional, and whose real carriers often hop as small polarons."}}, "run_times": {"this_property": ["r²SCAN+rVV10 single point with band energies, 5 runs (70 atoms, 60 k-points, spin-polarised): from 66 s (bands at 1 k-point) to 7.6 min (bands at 320 k-points) on 16 vCPUs (AMD EPYC), summing to 20 min.", "BoltzTraP2, band interpolation and Boltzmann transport (70 atoms, 8 bands, 79 irreducible k-points): 3 s on 4 vCPUs (AMD EPYC).", "Together these used 5.5 vCPU-hours."]}}